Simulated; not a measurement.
{"formula": "FePd5Ag2", "space_group": "I4/mmm", "property": "Bader charges", "method": {"name": "r²SCAN, with Bader's analysis of the density", "program": "our DFT code", "known_error": "In our tests on over 100 crystals, our DFT code's and VASP's mean charges of an element differed by 0.01 e in the median, and by about 0.3 e at most, in perchlorates, where our DFT code's match a calculation with all the electrons."}, "notes": ["A Bader charge is not an oxidation state: in a salt it's usually smaller, and in an alloy it also counts how the atoms share the space.", "Our own script averages the atoms' charges, and gives any maximum of the density on a bond between two like atoms of a non-metal or metalloid to those atoms.", "Electrons between the atoms, as in an electride, count as an atom's unless the density has a maximum there.", "The remaining notes are on the crystal's structure and ground state.", "r²SCAN puts the magnetic metals Cr, Fe and Co too low in energy beside many of their compounds, so one that has been made can seem unstable, most of all where that element is among its competing phases.", "r²SCAN can give a metal moments that are too large, or that the real one lacks, and can choose the wrong order."], "structure": {"cell": {"a": 3.973, "c": 15.431}, "sites": [["Fe", "2a", 0, 0, 0], ["Pd", "2b", 0, 0, 0.5], ["Pd", "8g", 0, 0.5, 0.1178], ["Ag", "4e", 0, 0, 0.2499]], "relaxed_in": "r²SCAN", "starting_structure": "a calculated one from the Alexandria database"}, "values": {"mean_charges_e": {"Fe": 0.87, "Pd": -0.21, "Ag": 0.1}, "mean_basin_volumes_Å3": {"Fe": 10.8, "Pd": 15.9, "Ag": 15.7}}, "ground_state": {"method": "r²SCAN", "program": "our DFT code", "energy_above_hull_meV_per_atom": 13, "magnetic_order": "antiferromagnetic"}, "run_times": {"this_property": ["Our DFT code, r²SCAN single point with Bader charges (16 atoms, 392 k-points, spin-polarised): 35 s on 16 vCPUs (AMD EPYC)."]}}